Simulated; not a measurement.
{"formula": "Tl4Dy3ScS8", "space_group": "R-3m", "property": "effective masses", "method": {"name": "r²SCAN+rVV10 without spin–orbit coupling or phonons, as the bare bands' conductivity masses, averaged over each edge's carriers at 300 K", "program": "Our DFT code and BoltzTraP2 26.3.1", "known_error": "We have no test with 4f electrons in the core, and in our tests against HSE06 with spin–orbit coupling, r²SCAN's mean masses were 8% off for the electrons of 12 semiconductors and 13% off for the holes of nine, which were mostly too light."}, "notes": ["A carrier's mass is the harmonic mean over directions.", "The distance to the next band is the least at one k-point, among the states within 0.1 eV of the edge.", "Spin–orbit coupling on its heavy atoms can change the masses markedly.", "Real 4f levels, which are left out, can lie within the gap, and then take the place of a band edge.", "The calculated cell is nearly 4 copies of a smaller one. That folds the bands, so the next band can be the same one, brought from another wavevector.", "The remaining notes are on the crystal's structure and ground state.", "Dy is calculated as trivalent, with its 4f electrons held in the core, so their moment and levels are left out. Its PAW file is pslibrary's, regenerated with an added f projector that was set by agreement with VASP.", "The gap in r²SCAN+rVV10 is typically 20 to 30% too narrow, by our tests.", "With spin–orbit coupling a gap in r²SCAN+rVV10 is usually too narrow, so it needn't be nearer the real one than the gap without.", "The ground state's values with spin–orbit coupling are our DFT code's without it, plus the changes that VASP finds in r²SCAN, since our DFT code can't add it with our PAW files that hold 4f electrons in the core."], "caution": "The crystal's structure or ground state is in some doubt; see the notes after the results.", "values": {"electron_mass_mₑ": 0.93, "electron_masses_by_direction_mₑ": {"in the ab plane": 1.1, "along c": 0.75}, "electron_density_of_states_mass_mₑ": 1.6, "effective_density_of_conduction_states_at_300_K_per_cm3": 5.3e+19, "distance_to_the_next_conduction_band_eV": 0.0, "hole_mass_mₑ": 0.35, "hole_masses_by_direction_mₑ": {"in the ab plane": 0.63, "along c": 0.19}, "hole_density_of_states_mass_mₑ": 0.41, "effective_density_of_valence_states_at_300_K_per_cm3": 6.6e+18, "distance_to_the_next_valence_band_eV": 0.8}, "structure": {"cell": {"a": 7.864, "c": 22.359}, "sites": [["Tl", "3a", 0, 0, 0], ["Tl", "9e", 0.5, 0, 0], ["Dy", "9d", 0.5, 0, 0.5], ["Sc", "3b", 0, 0, 0.5], ["S", "6c", 0, 0, 0.2338], ["S", "18h", 0.1611, 0.8389, 0.5654]], "relaxed_in": "r²SCAN+rVV10", "starting_structure": "a calculated one from the Alexandria database"}, "ground_state": {"method": "r²SCAN+rVV10", "program": "our DFT code", "energy_above_hull_meV_per_atom": 9, "magnetic_order_without_4f_moments": "none"}, "notes_on_the_results": {"notes": ["Two bands meet at the conduction bottom, to within 5 meV.", "The remaining notes are on the crystal's structure and ground state.", "The ground state's band edges weren't searched for again with spin–orbit coupling, so its gap with that may be too wide."]}, "run_times": {"this_property": ["Our DFT code, r²SCAN+rVV10 single point with band energies, 6 runs (16 atoms, 25 k-points): from 5 s (bands at 24 k-points) to 35 s (bands at 320 k-points) on 16 vCPUs, summing to 1.8 min.", "BoltzTraP2, band interpolation and Boltzmann transport (16 atoms, 7 bands, 281 irreducible k-points): 15 s on 4 vCPUs (AMD EPYC).", "Together these used 30 vCPU-minutes."]}}